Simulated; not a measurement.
{"material": "amorphous SiO₂/largely crystalline HfO₂ with an oxide layer of 75% Ga and 25% Ba", "family": "dipole layers between amorphous silica and largely crystalline hafnia", "design": {"dopant": "Ga", "codopant": "Ba", "share": 25}, "added_cations_1e14_per_cm2": {"Ba": 1.81, "Ga": 5.44}, "method": "Learned potentials made this structure. NEP89 quenched the two films, and PET-MAD relaxed them, and then, with every mass set to 25 u, melted the middle of the stack at 5000 K, held it at 3200 K for 4.5 ps, cooled it to 1400 K in 9 ps and then to 100 K, and relaxed it. r²SCAN at 500 eV (PAW, Γ point, dipole correction) then relaxed it for up to 12 steps, towards 0.12 eV/Å. Atoms tagged 0 stayed where the potentials put them, and those tagged 2 moved as one body. The undoped stacks' and crystalline oxides' values were calculated beforehand in the DFT code, with the same PAW files. A threshold shift is the vacuum step of a blank, which is the same stack with a layer of HfO₂, less this stack's.", "check_against_measurements": "This method missed its check: for six elements, differences between mean shifts were 0.32 V off, where 0.25 was allowed and predicting no change gives 0.44. That supports a large change's direction, and not its size. The other quantities are unchecked. No measured shift was compared for Ba. No measured shift was compared for Ga.", "limits": "There is no silicon channel, gate metal or fixed charge, and the layer was put at the interface by hand. The potentials have no explicit long-range electrostatics. PET-MAD's energies favour large dipoles more than r²SCAN's do, so it probably exaggerates differences between layers. The slab's free faces can set its gap. The melt's height is fixed by an assumed volume for each oxide, which the added thickness mostly repeats.", "note": "This is one small glass. Its step scatters from glass to glass by 0.6 to 1.2 V, depending on the layer, so only the mean of many is a prediction. A state's shares are as the DFT code divides it among the atoms, and another division would give other shares.", "zero_of_the_shifts": "The blank only adds HfO₂ to HfO₂, which should shift nothing, yet its vacuum step lies 0.26 ± 0.05 V from that of the stack with no layer, for an unknown cause. So the zero of these shifts is unsure by about that much, and those from the blank were mostly more negative than the measured ones.", "threshold_shift_of_all_cells_V": {"mean": -0.39, "standard_error": 0.079, "cells": 128, "mean_from_the_stack_with_no_layer": -0.126}, "r2SCAN": {"vacuum_step_hafnia_less_silica_eV": -1.819, "slab_gap_eV": 4.236, "highest_filled_state_shares": {"O": 0.94, "Si": 0.0, "Hf": 0.03, "Ba": 0.0, "Ga": 0.03}, "lowest_empty_state_shares": {"O": 0.41, "Si": 0.0, "Hf": 0.59, "Ba": 0.0, "Ga": 0.0}, "threshold_shift_V": 0.139, "largest_force_left_eV_per_angstrom": 0.084, "dopants": {"Ba": {"effective_coordination_number": 4.79, "oxygen_bond_angstrom": 2.791, "share_of_its_oxygens_on_Si": 0.4, "share_of_its_oxygens_on_Hf": 0.5}, "Ga": {"effective_coordination_number": 4.04, "oxygen_bond_angstrom": 1.856, "share_of_its_oxygens_on_Si": 0.38, "share_of_its_oxygens_on_Hf": 0.57}}, "Si_O_Si_bridges": 44, "oxygens_on_one_Si": 8, "O_O_bonds": 0}, "structure_from_the_learned_potentials": {"cell_angstrom": [10.5, 10.5, 29.0], "elements": "O O Si O O Si O Si Si O O O Si O O O O O O O O O O Si O O O O O Si Si O Si Si O O O O Si O O O O Si Si O Si Si Si O O Si Si O Si O O O Si O O O Si O Si O O Si O O O Si O O Hf O O O Hf O Hf O O O O O O Hf O O Hf O O O O O Hf O Hf O Hf O Hf O Hf Hf O Hf Hf Hf O Hf O O Hf O O Hf O Hf O Hf O O O O O O O O Hf Hf O Hf O O O O Hf O Hf O O O Ba O O Ga O O Ga Ga O O O Ba Ga Ga O O O Ga O", "tags": "1011100100000111101111000110011001011110001000101000001011010010000110101212212112111221121111211222112222122221212121221122122111121112222112121111111111111111111", "positions_angstrom": [[6.821, 7.533, 11.448], [4.267, 9.809, 8.762], [2.126, 1.36, 11.568], [10.354, 3.294, 13.658], [0.643, 2.0, 11.45], [1.011, 0.326, 6.715], [6.202, 9.382, 6.842], [6.623, 0.9, 12.5], [4.406, 6.244, 7.184], [1.91, 1.123, 5.613], [3.037, 5.492, 7.574], [6.726, 3.792, 5.154], [10.164, 8.204, 6.602], [1.111, 6.46, 9.871], [8.09, 0.866, 13.156], [1.958, 0.109, 12.558], [8.857, 3.388, 11.421], [7.624, 4.59, 7.572], [2.262, 8.637, 9.988], [6.036, 9.9, 12.309], [3.052, 2.335, 14.697], [2.642, 0.809, 10.165], [8.337, 10.475, 7.832], [10.288, 6.881, 9.144], [7.386, 8.302, 8.881], [2.017, 4.017, 9.371], [8.68, 9.351, 11.155], [5.408, 3.419, 7.436], [9.9, 5.67, 8.138], [1.601, 9.239, 13.324], [5.629, 8.337, 12.226], [10.489, 1.35, 7.42], [3.357, 1.663, 6.14], [1.796, 5.152, 10.505], [8.288, 2.269, 6.5], [0.799, 4.574, 11.631], [3.078, 6.002, 11.064], [3.266, 2.391, 12.102], [7.976, 8.097, 10.419], [9.252, 4.658, 5.65], [2.946, 2.609, 7.421], [0.332, 9.541, 5.989], [1.912, 7.921, 12.447], [2.288, 4.052, 7.749], [7.985, 3.82, 6.182], [8.599, 2.178, 9.136], [7.762, 2.756, 10.391], [4.647, 9.438, 7.221], [2.749, 9.989, 9.263], [0.233, 6.815, 5.967], [1.908, 10.267, 7.939], [6.268, 4.406, 8.425], [8.918, 1.454, 7.739], [4.84, 5.424, 5.818], [4.152, 2.546, 13.466], [10.433, 8.205, 8.216], [2.506, 9.291, 14.651], [6.68, 3.883, 9.884], [7.622, 9.087, 7.496], [9.117, 6.96, 10.247], [4.16, 0.255, 6.368], [5.475, 5.844, 8.392], [10.365, 3.292, 12.041], [4.175, 7.852, 6.974], [10.364, 5.351, 6.605], [8.543, 8.26, 6.443], [1.026, 4.237, 6.748], [2.856, 7.644, 11.148], [4.319, 8.275, 11.31], [4.233, 2.712, 5.224], [6.794, 1.657, 11.069], [5.255, 3.833, 5.839], [0.427, 9.522, 18.011], [6.751, 0.796, 23.786], [4.23, 3.954, 18.413], [6.754, 4.295, 23.796], [1.499, 0.794, 23.786], [10.259, 6.085, 18.366], [2.795, 9.536, 23.417], [8.074, 8.799, 14.359], [6.729, 6.033, 19.716], [9.521, 2.544, 22.027], [3.269, 2.226, 18.706], [8.484, 2.259, 18.51], [5.548, 4.19, 20.19], [9.192, 7.796, 23.838], [6.799, 6.042, 21.834], [9.507, 8.069, 18.121], [5.306, 5.948, 18.273], [6.796, 9.545, 21.829], [1.234, 5.936, 19.773], [0.729, 0.852, 20.205], [2.701, 4.512, 19.666], [5.476, 7.81, 20.169], [6.8, 2.552, 21.832], [2.398, 6.808, 18.39], [9.577, 4.107, 17.925], [1.547, 6.04, 21.834], [2.798, 2.539, 23.42], [6.751, 7.797, 23.787], [6.823, 9.401, 19.575], [8.004, 4.592, 19.303], [8.047, 9.542, 23.412], [4.267, 9.538, 22.027], [0.133, 0.793, 22.312], [8.048, 2.542, 23.416], [5.856, 8.973, 17.839], [8.048, 6.042, 23.419], [2.796, 6.037, 23.422], [0.133, 7.792, 22.313], [3.941, 7.79, 23.844], [6.948, 2.648, 19.679], [3.946, 4.288, 23.846], [8.235, 9.742, 18.23], [5.382, 7.79, 22.316], [8.249, 3.952, 16.37], [4.27, 6.04, 22.033], [7.169, 9.544, 16.216], [1.499, 7.789, 23.789], [0.136, 4.293, 22.317], [0.198, 4.207, 20.167], [1.477, 9.573, 19.667], [9.192, 0.79, 23.837], [9.519, 9.544, 22.021], [0.392, 7.688, 16.145], [3.94, 0.784, 23.84], [1.55, 2.549, 21.833], [3.279, 9.317, 19.055], [8.04, 7.582, 19.555], [0.547, 2.703, 17.944], [4.275, 7.787, 18.24], [5.387, 4.292, 22.32], [1.933, 5.516, 14.524], [1.586, 2.642, 19.627], [3.307, 4.634, 16.747], [4.272, 2.542, 22.033], [1.546, 9.54, 21.83], [9.195, 4.291, 23.84], [5.381, 0.79, 22.314], [0.435, 7.862, 20.18], [1.773, 6.333, 16.488], [1.503, 4.292, 23.794], [0.013, 9.3, 13.744], [9.52, 6.042, 22.03], [6.808, 5.558, 14.646], [3.682, 7.45, 16.283], [7.838, 0.865, 16.0], [3.128, 4.195, 14.994], [0.364, 4.774, 16.34], [5.513, 1.697, 13.389], [0.097, 4.877, 14.513], [8.836, 9.731, 12.931], [4.603, 4.096, 13.838], [5.938, 2.852, 17.874], [5.236, 7.647, 13.648], [0.909, 0.907, 16.048], [4.197, 8.604, 14.919], [9.469, 7.712, 14.968], [6.157, 0.788, 20.074], [8.28, 7.687, 16.558], [9.324, 6.113, 14.1], [7.487, 2.358, 16.869], [5.441, 9.791, 15.388]]}, "structure_after_r2SCAN": {"cell_angstrom": [10.5, 10.5, 29.0], "elements": "O O Si O O Si O Si Si O O O Si O O O O O O O O O O Si O O O O O Si Si O Si Si O O O O Si O O O O Si Si O Si Si Si O O Si Si O Si O O O Si O O O Si O Si O O Si O O O Si O O Hf O O O Hf O Hf O O O O O O Hf O O Hf O O O O O Hf O Hf O Hf O Hf O Hf Hf O Hf Hf Hf O Hf O O Hf O O Hf O Hf O Hf O O O O O O O O Hf Hf O Hf O O O O Hf O Hf O O O Ba O O Ga O O Ga Ga O O O Ba Ga Ga O O O Ga O", "tags": "1011100100000111101111000110011001011110001000101000001011010010000110101212212112111221121111211222112222122221212121221122122111121112222112121111111111111111111", "positions_angstrom": [[6.856, 7.502, 11.447], [4.267, 9.809, 8.762], [2.115, 1.33, 11.627], [10.322, 3.384, 13.631], [0.657, 2.015, 11.474], [1.011, 0.326, 6.715], [6.202, 9.382, 6.842], [6.69, 0.866, 12.508], [4.406, 6.244, 7.184], [1.91, 1.123, 5.613], [3.037, 5.492, 7.574], [6.726, 3.792, 5.154], [10.164, 8.204, 6.602], [1.123, 6.465, 9.848], [8.151, 0.833, 13.165], [1.917, 0.084, 12.617], [8.866, 3.419, 11.405], [7.624, 4.59, 7.572], [2.293, 8.629, 9.989], [6.076, 9.869, 12.359], [3.299, 2.359, 14.81], [2.635, 0.782, 10.216], [8.337, 10.475, 7.832], [10.288, 6.881, 9.144], [7.386, 8.302, 8.881], [2.027, 4.014, 9.366], [8.691, 9.341, 11.177], [5.408, 3.419, 7.436], [9.9, 5.67, 8.138], [1.642, 9.189, 13.368], [5.674, 8.307, 12.237], [10.489, 1.35, 7.42], [3.357, 1.663, 6.14], [1.821, 5.168, 10.482], [8.288, 2.269, 6.5], [0.833, 4.594, 11.613], [3.117, 6.007, 11.02], [3.262, 2.346, 12.188], [7.994, 8.102, 10.414], [9.252, 4.658, 5.65], [2.946, 2.609, 7.421], [0.332, 9.541, 5.989], [1.971, 7.897, 12.451], [2.288, 4.052, 7.749], [7.985, 3.82, 6.182], [8.599, 2.178, 9.136], [7.773, 2.753, 10.388], [4.647, 9.438, 7.221], [2.75, 9.994, 9.271], [0.233, 6.815, 5.967], [1.908, 10.267, 7.939], [6.268, 4.406, 8.425], [8.918, 1.454, 7.739], [4.84, 5.424, 5.818], [4.245, 2.559, 13.47], [10.433, 8.205, 8.216], [2.624, 9.196, 14.646], [6.677, 3.874, 9.887], [7.622, 9.087, 7.496], [9.124, 6.955, 10.249], [4.16, 0.255, 6.368], [5.475, 5.844, 8.392], [10.384, 3.327, 12.03], [4.175, 7.852, 6.974], [10.364, 5.351, 6.605], [8.543, 8.26, 6.443], [1.026, 4.237, 6.748], [2.899, 7.645, 11.144], [4.358, 8.283, 11.331], [4.233, 2.712, 5.224], [6.845, 1.628, 11.076], [5.255, 3.833, 5.839], [0.67, 9.408, 18.181], [7.037, 0.708, 23.923], [4.436, 3.94, 18.535], [7.04, 4.207, 23.933], [1.786, 0.706, 23.923], [10.616, 5.996, 18.37], [3.082, 9.448, 23.554], [8.103, 8.747, 14.381], [6.963, 5.953, 19.834], [9.807, 2.456, 22.164], [3.448, 2.148, 18.732], [8.657, 2.187, 18.537], [5.802, 4.119, 20.327], [9.479, 7.708, 23.975], [7.085, 5.954, 21.971], [9.693, 8.043, 18.143], [5.506, 5.871, 18.403], [7.082, 9.457, 21.966], [1.458, 5.845, 19.917], [1.007, 0.751, 20.322], [2.94, 4.41, 19.825], [5.708, 7.733, 20.292], [7.086, 2.464, 21.969], [2.646, 6.72, 18.566], [9.772, 3.996, 17.935], [1.834, 5.952, 21.971], [3.084, 2.451, 23.557], [7.038, 7.709, 23.924], [7.056, 9.318, 19.666], [8.249, 4.537, 19.374], [8.334, 9.454, 23.55], [4.554, 9.45, 22.164], [0.42, 0.705, 22.45], [8.334, 2.454, 23.554], [6.057, 8.887, 17.945], [8.334, 5.954, 23.556], [3.083, 5.949, 23.559], [0.419, 7.704, 22.45], [4.227, 7.702, 23.981], [7.176, 2.576, 19.78], [4.232, 4.2, 23.983], [8.445, 9.691, 18.324], [5.668, 7.702, 22.453], [8.38, 3.902, 16.424], [4.556, 5.952, 22.17], [7.198, 9.463, 16.237], [1.786, 7.701, 23.926], [0.423, 4.205, 22.454], [0.434, 4.136, 20.327], [1.709, 9.446, 19.811], [9.479, 0.702, 23.974], [9.806, 9.456, 22.158], [0.537, 7.641, 16.232], [4.227, 0.696, 23.977], [1.836, 2.461, 21.97], [3.459, 9.322, 18.982], [8.274, 7.492, 19.611], [0.782, 2.667, 18.078], [4.471, 7.693, 18.298], [5.673, 4.204, 22.457], [2.1, 5.533, 14.672], [1.788, 2.581, 19.752], [3.482, 4.557, 16.864], [4.559, 2.454, 22.17], [1.832, 9.452, 21.967], [9.482, 4.203, 23.977], [5.668, 0.702, 22.451], [0.687, 7.743, 20.346], [1.814, 6.237, 16.699], [1.79, 4.204, 23.932], [0.05, 9.144, 13.768], [9.807, 5.954, 22.167], [7.124, 5.406, 14.211], [3.769, 7.358, 16.392], [7.584, 0.825, 16.064], [3.343, 4.246, 15.077], [0.476, 4.671, 16.344], [5.594, 1.696, 13.379], [0.284, 4.883, 14.523], [8.885, 9.687, 12.97], [4.696, 4.122, 13.776], [6.096, 2.799, 18.029], [5.327, 7.54, 13.636], [2.49, 0.647, 16.682], [4.259, 8.38, 14.926], [9.622, 7.756, 15.002], [6.403, 0.709, 20.199], [8.463, 7.701, 16.596], [9.547, 6.158, 14.121], [7.604, 2.341, 16.935], [5.386, 9.637, 15.528]]}, "run_times": ["melt and quench of 2 cells with the learned potential PET-MAD, 64 runs (163 atoms): 2,168 to 7,586 s each on 4 vCPUs (AMD EPYC, Intel Xeon).", "r²SCAN relaxation, 128 runs (163 atoms): 116 to 710 s each on 16 vCPUs (AMD EPYC, Intel Xeon).", "HSE06 single point, 4 runs (163 atoms): 454 to 679 s each on 16 vCPUs (AMD EPYC)."]}